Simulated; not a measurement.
{"step": "Rh(CH2CHCH2)(CO)* → Rh(CO)* + CH2CHCH2*", "covered_by": "AlCl*, 5 in the cell, or 4.9 a nm²", "face": "RhAl(110)", "about": "Part of a network of reactions for the thermal atomic layer deposition of RhAl on itself. The slab was cut from the crystal at rev-vdW-DF2's lattice (a = 2.990 Å), and is 6.4 Å thick, with its lowest 50% of atoms held and Al and Rh outermost. In rev-vdW-DF2 it had the lowest surface energy of 8 endings of 5 low-index faces that aren't polar, each in its smallest cell, at chemical potentials midway between those of the film's equilibria with its two neighbouring solids. In rev-vdW-DF2's tests of this slab with Cl, CO and an adatom, a finer k-mesh than the energies' moved an energy of adsorption by up to 0.04 eV (2.3%), a wider cell (where the site was the same) by 0.009 eV (0.5%), and more held layers by 0.06 eV (3.7%), where the percentages are of those energies' mean size.", "method": "Plane-wave PAW DFT in our DFT code. rev-vdW-DF2 made the structures and vibrations, from starts that learned potentials proposed, and r²SCAN+rVV10, optB88-vdW and RPBE are single points on those structures. optB88-vdW is close kin to rev-vdW-DF2, so their agreement shows little. RPBE has no dispersion, so it binds large fragments too weakly, to the slab and to each other. A star marks what is adsorbed. Energies are electronic, with no zero-point energy unless they say so. PET-MAD ran with D3 dispersion. The slab is Al32Rh32, with its lowest 32 atoms held, in a cell of 1.01 nm² by 25 Å, with a dipole correction. Its k-mesh is 2×2 shifted for structures and 3×3 for energies, which are extrapolated from a Gaussian smearing of 0.2 eV. Each energy had a search for lower electronic states. rev-vdW-DF2's also tested for a magnet, and the other methods have spin only where it found one. In a bond or a structure the slab's atoms are marked (s) and the layer's (l), and z is from the slab's highest atom under the layer alone. Atoms count as bonded within 1.22 times the sum of their covalent radii plus 0.1 Å, and hollows of different stacking aren't told apart. Wavenumbers are with the slab held still, so by the reduced mass the stretch of a bond to one of its atoms is too low, by up to about half where that atom is much the lighter. The layer is held still too, so the stretch of a heavy atom's bond to one of its light atoms can be several times too low. The layer's copies are spectators, and whatever the equation names is added to them. Every structure has that same count, which stay whole on the slab but are arranged anew, and its energy is taken against the layer alone, as its own search arranged it, which needn't be the lowest way. What is added can squeeze the spectators into the rest of a small cell, which can cost more than on a wide face at this coverage. Only a metal atom that is added, bare or in a complex, may bond to spectators, and not if one of its ligands is their like. Any other bond to one counts as another species, and so as another step. Whether such a layer would form, or last at a process's temperature, isn't tested here. Each reactant and product is at its lowest found, in a cell of its own with the whole layer.", "the_layer_alone_in_rev-vdW-DF2": {"copies_by_their_bonds": {"Al to 2 Al and 2 Rh": 5}, "contacts_of_bonding_length_between_copies": {"Al–Cl": 1, "Al–Al": 1}}, "search": "The learned potential PET-MAD began 32 scans, tried tops in 80 further arrangements of the spectators, and refined the lowest. DFT tried 3 of its lowest paths, and a lower one may exist. Moves between sites, of the spectators too, are taken to be faster than the step.", "known_errors": ["Against 15 barriers of small molecules on Ru, Rh, Ir and NiAl, derived from measurements (three are those of functionals that match molecular beams, one of them RPBE), the mean absolute error was 0.41 eV (46% of the mean size) in rev-vdW-DF2, 0.50 (55%) in r²SCAN+rVV10, 0.35 (39%) in optB88-vdW and 0.16 (18%) in RPBE. On average rev-vdW-DF2 put the 7 from the gas 0.56 eV (77%) too low, the 5 splittings on the surface 0.29 eV (31%) too low and the 3 recombinations 0.28 eV (22%) too high. In rev-vdW-DF2, 29 differences between them of over 0.2 eV (0.87 on average) were 58% off, and 86% had the right sign. So rev-vdW-DF2 missed our pass mark (0.2 eV and 25%, with differences under 50% off and 85% right in sign). RPBE met it. Trends between faces are barely tested. No measured case had a halogen, a precursor or a large ligand, or was on Mo or a silicide.", "In all 26 whole reactions that were checked against tabulated enthalpies (of metal halides, carbonyls and RuO₄), all four methods put the way from the gaseous precursor to the film too far uphill, by a mean 1.6 to 1.9 eV a molecule (47% to 57% of the mean size). Their spread doesn't show this error, and how it's shared among the steps is unknown.", "That check is of clean faces. Among spectators only two values were checked, water's binding among O on Ru and CO's barrier to burning among O on Rh (with 0.44 of a layer, against the measured 0.5), and the mean absolute error was 0.18 eV (20% of the mean size) in rev-vdW-DF2, 0.33 (37%) in r²SCAN+rVV10, 0.18 (21%) in optB88-vdW and 0.27 (30%) in RPBE. These are too few for a pass.", "A lower arrangement may exist. A fragment that is no step's reactant has seldom had such a start.", "Of 161 random states and tops on covered faces, a search twice as long from another seed found one lower by over 0.1 eV for 29 (18%), by 1.12 eV at most, and only a higher one for 25. It found one for 1 of the 2 that had none.", "In 14 random cases with no spin in the narrower cells, VASP's r²SCAN+rVV10 gave the saddles' heights over their two ends within 0.008 eV of this program's on average (1.0% of their mean size), and 0.04 eV at worst."], "outcome": "The top is a saddle that was converged on DFT's forces, with a negative curvature along its mode. DFT relaxations from its two sides gave the structures before and after it. Those could stop at 0.05 eV/Å, so either may be a shelf and no true minimum.", "top_above_the_reactants_eV": {"clean": {"rev-vdW-DF2": 1.0, "r²SCAN+rVV10": 0.99, "optB88-vdW": 1.06, "RPBE": 1.29}}, "top_above_the_products_eV": {"clean": {"rev-vdW-DF2": 0.53, "r²SCAN+rVV10": 0.49, "optB88-vdW": 0.59, "RPBE": 0.76}}, "reaction_energy_eV": {"covered": {"rev-vdW-DF2": -0.48, "r²SCAN+rVV10": -0.56, "optB88-vdW": -0.34, "RPBE": -0.58, "range": "0.24 eV, 49% of their mean size (0.22 eV without RPBE)", "signs": "agree"}, "clean": {"rev-vdW-DF2": 0.48, "r²SCAN+rVV10": 0.51, "optB88-vdW": 0.47, "RPBE": 0.53}}, "rates": {"about": "By transition-state theory, at kT/h over the highest in free energy of the top and the two sides, with no tunnelling, diffusion or count of equivalent paths. Where two fragments meet, a constant is per site, and is to be multiplied by both coverages. The adsorbate's atoms vibrate harmonically on a rigid slab, with imaginary modes and those under 50 cm⁻¹ raised to that, which understates the entropy of what is loosely bound. They leave out the layer's own vibrations and the entropy of its arrangements.", "°C": [200, 300, 400]}, "in_rev-vdW-DF2": {"apart": {"Rh(CH2CHCH2)(CO)*": "Rh to 2 Al and 2 Rh; C to 1 Rh; Rh to a spectator's Al (×2)", "Rh(CO)*": "Rh to 2 Al and 2 Rh; Rh to a spectator's Al (×4)", "CH2CHCH2*": "C to 1 Rh (×3)"}, "along_the_path": {"before": {"eV_against_the_top_on_the_structures_mesh": -0.38, "parting_Rh1–C7_Å": 2.43, "bonded": "Rh to 2 Al and 2 Rh; C to 1 Rh; Rh to a spectator's Al (×2)"}, "top": {"eV_against_the_top_on_the_structures_mesh": 0.0, "parting_Rh1–C7_Å": 3.49, "bonded": "Rh to 2 Al and 2 Rh; C to 1 Rh; Rh to a spectator's Al (×2)"}, "after": {"eV_against_the_top_on_the_structures_mesh": -0.12, "parting_Rh1–C7_Å": 3.88, "bonded": "Rh to 2 Al and 2 Rh; C to 1 Rh; Rh to a spectator's Al (×2)"}}, "at_the_top": {"bonds_to_the_slab_Å": {"Rh1–Al(s)": [2.5, 2.64], "Rh1–Rh(s)": [2.98, 3.02], "C2–Rh(s)": [2.23]}, "own_bonds_Å": {"C2–C5": 1.47, "C5–C7": 1.34, "Rh1–C10": 1.88, "C10–O11": 1.16}, "bader_charge_e": -1.75, "bader_charges_e": {"Rh1": -1.31, "C2": -0.17, "C5": -0.02, "C7": -0.07, "C10": 0.86, "O11": -1.1}, "work_function_eV": {"the_layer_alone": 5.34, "with_it": 5.34}, "wavenumbers_cm-1": "112i 56 78 82 118 120 128 155 165 205 314 369 401 452 479 612 684 860 922 954 1042 1049 1189 1278 1378 1413 1593 1970 2941 2997 3031 3094 3124", "to_the_nearest_spectators_Å": ["Rh1–Al(l) 2.40", "Rh1–Al(l) 2.42", "H4–Cl(l) 2.70"], "structure_Å": "Rh1 0.00 0.00 1.91; C2 -3.28 -2.05 2.01; H3 -3.97 -2.89 2.18; H4 -2.26 -2.40 2.24; C5 -3.65 -0.94 2.90; H6 -4.66 -0.56 2.80; C7 -2.86 -0.44 3.86; H8 -3.20 0.35 4.54; H9 -1.86 -0.85 4.04; C10 0.31 0.56 3.68; O11 0.46 0.89 4.78; Al(s) 0.81 1.08 -0.18; Al(s) -0.96 -1.47 -0.06; Rh(s) 1.67 -1.41 -0.17; Rh(s) -1.79 1.01 -0.25; Rh(s) -3.57 -1.49 -0.12; Al(l) 2.39 -0.16 1.83; Al(l) -1.09 2.16 1.78; Cl(l) -1.39 -4.42 3.81"}}, "doubts": ["Some of these results are doubtful; see the notes after them."], "notes_on_the_results": {"doubts": ["In rev-vdW-DF2 1 of 4 starts of Rh(CH2CHCH2)(CO)* didn't stay as they were. The lowest of those bonded to a spectator, or changed or pushed off one, 0.31 eV below the given state, which may be short-lived."]}, "run_times": ["a search for a fragment's layers with the learned potential PET-MAD (86 atoms): 1,918 s on 16 vCPUs (AMD EPYC).", "anneals by molecular dynamics, and relaxations with a learned potential, and not DFT (74 atoms): 117 s on one shared H100.", "relaxations with a learned potential, and not DFT (74 atoms): 1 s on one shared H100.", "rev-vdW-DF2 relaxation of a slab in our DFT code, 5 runs (74 atoms): 54 to 274 s each on 16 vCPUs (AMD EPYC, Intel Xeon).", "rev-vdW-DF2 single point on a slab in our DFT code, with a search for lower electronic states, 3 runs (74 to 85 atoms): 17 to 254 s each on 16 vCPUs (AMD EPYC, Intel Xeon).", "a search for a fragment's poses with the learned potential PET-MAD (75 atoms): 526 s on 16 vCPUs (Intel Xeon).", "a search for a step's saddles with the learned potential PET-MAD, 2 runs (75 to 85 atoms): 1,277 to 1,728 s each on 16 vCPUs (AMD EPYC, Intel Xeon).", "a search for a fragment's poses among spectators with the learned potential PET-MAD (85 atoms): 457 s on 16 vCPUs (AMD EPYC).", "rev-vdW-DF2 search for a saddle and its ends in our DFT code, with the learned potential PET-MAD choosing the steps (85 atoms): 547 s on 16 vCPUs (AMD EPYC).", "r²SCAN+rVV10 single point on a slab in our DFT code, with a search for lower electronic states, 2 runs (74 to 85 atoms): 121 to 230 s each on 16 vCPUs (AMD EPYC, Intel Xeon).", "optB88-vdW single point on a slab in our DFT code, with a search for lower electronic states, 2 runs (74 to 85 atoms): 44 to 129 s each on 16 vCPUs (AMD EPYC, Intel Xeon).", "RPBE single point on a slab in our DFT code, with a search for lower electronic states, 2 runs (74 to 85 atoms): 38 to 60 s each on 16 vCPUs (AMD EPYC, Intel Xeon).", "rev-vdW-DF2 force constants of an adsorbate by finite differences in our DFT code, 2 runs (85 atoms): 799 to 1,639 s each on 16 vCPUs (Intel Xeon)."]}